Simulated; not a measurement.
{"formula": "Ni6B2P", "space_group": "Immm", "property": "Bader charges", "method": {"name": "r²SCAN, with Bader's analysis of the density", "program": "our DFT code", "known_error": "In our tests on over 100 crystals, our DFT code's and VASP's mean charges of an element differed by 0.01 e in the median, and by about 0.3 e at most, in perchlorates, where our DFT code's match a calculation with all the electrons."}, "notes": ["Sites are numbered by element in the order of the structure's list, and are given only where an element's atoms differ by 0.05 e or more.", "A Bader charge is not an oxidation state: in a salt it's usually smaller, and in an alloy it also counts how the atoms share the space.", "Our own script averages the atoms' charges, and gives any maximum of the density on a bond between two like atoms of a non-metal or metalloid to those atoms.", "Electrons between the atoms, as in an electride, count as an atom's unless the density has a maximum there."], "structure": {"cell": {"a": 6.611, "b": 6.73, "c": 7.518}, "sites": [["Ni", "8l", 0, 0.3106, 0.2405], ["Ni", "8m", 0.1873, 0, 0.1696], ["Ni", "8n", 0.2903, 0.3144, 0], ["B", "4g", 0, 0.1552, 0], ["B", "4i", 0, 0, 0.3786], ["P", "2b", 0, 0.5, 0.5], ["P", "2d", 0.5, 0, 0.5]], "relaxed_in": "r²SCAN", "starting_structure": "a calculated one from the Alexandria database"}, "values": {"mean_charges_e": {"Ni": 0.14, "B": -0.21, "P": -0.4}, "charges_of_unlike_sites_e": {"Ni1": 0.11, "Ni2": 0.12, "Ni3": 0.18, "B1": -0.17, "B2": -0.25, "P1": -0.59, "P2": -0.21}, "mean_basin_volumes_Å3": {"Ni": 9.7, "B": 6.7, "P": 12.2}}, "ground_state": {"method": "r²SCAN", "program": "our DFT code", "energy_above_hull_meV_per_atom": 72, "magnetic_order": "none"}, "run_times": {"this_property": ["Our DFT code, r²SCAN single point with Bader charges (18 atoms, 8×8×8 k-mesh): 30 s on 16 vCPUs (AMD EPYC)."]}}